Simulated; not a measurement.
{"material": "Fm-3m TiN(100) on I4/mcm Mo₂B(211)", "family": "joints between two conductors", "design": {"substrate": "Mo2B", "film": "TiN", "fit": 1}, "method": "One abrupt interface between two stoichiometric slabs in vacuum, at 0 K, with the film strained to the substrate. Indices are on the axes of each space group's standard setting. Each crystal was relaxed beforehand in r²SCAN+rVV10 in VASP. The learned potential PET-MAD ranked its faces and endings, and with D3 chose the arrangement, and but for magnetic metals and some other magnets set the film's thinning and inner displacements and each slab's far face, which DFT holds as they are. r²SCAN+rVV10 in our DFT code (PAW, 480 eV, dipole correction) relaxed up to 6 Å on each side of the interface, and the same atoms of each slab alone, for up to three pairs of endings. The values are those of the pair with the highest work of separation less the cost of its two cuts, which is the potential's less what the bare slabs gain in DFT.", "check_against_measurements": {"summary": "The works were compared with published values for 30 pairs. The 6 pairs of solid elements, whose values rest on estimated surface energies, were 0.27 J/m² off (root mean square), but the 24 of a metal on a carbide, nitride or boride, mostly measured as liquid drops and then raised by 28% (the median by which the solid metals' calculated surface energies exceed their liquids' measured surface tensions), were 1.3 J/m² too high on average, and their differences hardly beat predicting none (1.15 against 1.26 J/m²). The work functions of 41 faces, nearly all of elements, were 0.31 eV off, and 0.11 eV too low on average. Works between other compounds, and the distance, are unchecked. About a fifth of the library was added after this comparison: most of its magnets, ordered alloys and semimetals, every crystal of over 24 atoms, and those with Pr, Nd or a noble gas.", "properties": {"work of separation": {"bar": "missed, with an error in a change of 1.18 J/m², against a bar of 0.45 and 1.44 for predicting no change", "least_change_taken_as_resolved": "1.45 J/m²"}, "contact potential": {"bar": "missed, with an error in a change of 0.41 eV, against a bar of 0.30 and 0.82 for predicting no change", "least_change_taken_as_resolved": "0.45 eV"}}}, "warnings": ["Nothing tests how far the two crystals would react in time, or whether this interface could be grown. Other faces, endings or oxygen contents can give very different values."], "substrate": {"formula": "Mo2B", "space_group": "I4/mcm", "lattice_lengths_A": [5.533, 5.533, 4.753], "face": "(211)", "cells_in_the_ending": 1, "outer_planes_before_relaxing": "MoB, Mo₂ at 0.5 Å, MoB at 1.0 Å, MoB at 2.3 Å", "on_the_relaxed_bare_face": "each element's outermost atom lies at a depth of 0.0 Å for B and 0.2 Å for Mo", "bare_work_function_eV": 4.78}, "film": {"formula": "TiN", "space_group": "Fm-3m", "lattice_lengths_A": [4.233, 4.233, 4.233], "face": "(100)", "cells_in_the_ending": 1, "outer_planes_before_relaxing": "TiN, TiN at 2.1 Å", "on_the_relaxed_bare_face": "each element's outermost atom lies at a depth of 0.0 Å for N and 0.2 Å for Ti", "note": "The lattice lengths are the unstrained crystal's, and the bare levels the strained film's.", "bare_work_function_eV": 2.74}, "fit": "8 cells of TiN(100) on 2 of Mo₂B(211), with [010] along [11-3], in 66.3 Å² and 168 atoms; the film is strained by −3.2% and −4.4% in the plane and +1.5% along its normal", "values": {"work_of_separation_J_per_m2": 2.57, "shortest_distance_across_A": 2.16, "contact_potential_eV": -2.04}, "standard_errors": {}, "definitions": {"work_of_separation_J_per_m2": "The energy to part the interface into two relaxed slabs, with the film still strained.", "shortest_distance_across_A": "The shortest distance between an atom of the substrate and one of the film.", "contact_potential_eV": "The film's work function less the substrate's, on the bare faces that join."}, "search": ["the learned potential PET-MAD, with D3's dispersion, relaxed 32 placings, and has a work of separation of 2.46 J/m² for this one", "Mo₂B ends, before relaxing and in one cell of its face, in MoB, Mo₂ at 0.5 Å, MoB at 1.0 Å, MoB at 2.3 Å", "TiN ends, before relaxing and in one cell of its face, in TiN, TiN at 2.1 Å"], "other_endings": [], "bonding": "shortest distance across 2.16 Å (Ti–B, the film's atom first); contacts within 1.17 times their covalent radii and 0.7 Å of both atoms' shortest: Ti–B 4.5 per nm² at 2.16–2.45 Å, N–Mo 6.0 per nm² at 2.25–2.54 Å, Ti–Mo 18.1 per nm² at 2.60–3.21 Å", "structure": {"cell_A": [[3.702, 7.242, 0.0], [-5.454, 7.242, 0.0], [0.0, 0.0, 38.4]], "symbols": "B Mo Mo Mo Mo B B Mo Mo Mo Mo B B Mo Mo Mo Mo B B Mo Mo Mo Mo B B Mo Mo Mo Mo B B Mo Mo Mo Mo B B Mo Mo Mo Mo B B Mo Mo Mo Mo B B Mo Mo Mo Mo B B Mo Mo Mo Mo B B Mo Mo Mo Mo B B Mo Mo Mo Mo B Ti N Ti N Ti N Ti N Ti N Ti N Ti N Ti N Ti N Ti N Ti N Ti N Ti N Ti N Ti N Ti N Ti N Ti N Ti N Ti N Ti N Ti N Ti N Ti N Ti N Ti N Ti N Ti N Ti N Ti N Ti N Ti N Ti N Ti N Ti N Ti N Ti N Ti N Ti N Ti N Ti N Ti N Ti N Ti N Ti N Ti N Ti N Ti N", "substrate_atoms": 72, "positions_from_the_learned_potential_A": [[0.95, 3.38, 6.92], [3.36, 6.93, 7.1], [-2.22, 11.13, 7.19], [-3.33, 8.63, 7.34], [1.0, 5.62, 7.53], [-0.96, 9.25, 7.42], [-2.51, 7.12, 8.98], [0.91, 3.44, 9.16], [-4.75, 7.69, 9.33], [-2.15, 12.39, 9.38], [-2.3, 9.44, 9.71], [1.05, 5.73, 9.86], [-0.36, 3.79, 11.11], [2.14, 7.22, 11.27], [1.98, 4.22, 11.57], [0.8, 1.82, 11.61], [-0.18, 6.05, 11.96], [-2.37, 9.4, 12.13], [-3.6, 7.69, 13.23], [-0.34, 3.8, 13.41], [-1.31, 8.06, 13.78], [2.08, 5.63, 13.8], [-3.53, 9.88, 14.12], [-0.18, 6.07, 14.27], [-2.46, 11.35, 15.57], [-3.67, 7.67, 15.64], [0.76, 4.66, 15.92], [-1.25, 9.42, 16.08], [3.2, 6.39, 16.16], [-3.47, 9.96, 16.46], [-4.9, 7.9, 17.66], [-2.48, 11.49, 17.9], [-2.62, 8.59, 18.3], [0.86, 6.06, 18.05], [0.56, 2.96, 18.32], [3.2, 6.55, 18.28], [0.08, 10.62, 6.92], [-1.22, 6.93, 7.1], [-1.34, 3.89, 7.19], [1.25, 8.63, 7.34], [-3.58, 5.62, 7.53], [-0.09, 2.0, 7.42], [2.07, 7.12, 8.98], [0.03, 10.68, 9.16], [-0.17, 7.69, 9.33], [-1.28, 5.15, 9.38], [-1.42, 2.2, 9.71], [-3.53, 5.73, 9.86], [-1.24, 11.03, 11.11], [-2.44, 7.22, 11.27], [-2.6, 4.22, 11.57], [-0.08, 9.06, 11.61], [-1.06, 13.3, 11.96], [-1.49, 2.16, 12.13], [0.97, 7.69, 13.23], [-1.22, 11.04, 13.41], [-0.43, 0.81, 13.75], [-2.5, 5.64, 13.81], [1.04, 9.88, 14.11], [-1.01, 13.33, 14.23], [-1.57, 4.16, 15.49], [0.92, 7.66, 15.62], [-0.13, 11.9, 15.99], [-0.35, 2.19, 15.98], [-1.46, 6.48, 16.26], [1.1, 9.97, 16.39], [-0.42, 7.94, 17.82], [-1.52, 4.31, 17.77], [2.0, 8.42, 17.97], [-3.79, 5.95, 18.34], [0.03, 10.16, 18.43], [-1.45, 6.52, 18.54], [-2.23, 8.98, 31.26], [-0.41, 8.08, 31.48], [-0.41, 8.08, 29.22], [-2.24, 8.98, 29.24], [-2.23, 8.99, 27.11], [-0.41, 8.08, 27.08], [-0.41, 8.08, 24.97], [-2.23, 8.99, 24.97], [-2.22, 8.98, 22.84], [-0.41, 8.08, 22.81], [-0.4, 8.03, 20.24], [-2.23, 8.95, 20.58], [-3.14, 11.7, 31.26], [-1.31, 10.8, 31.48], [-1.31, 10.8, 29.22], [-3.14, 11.7, 29.24], [-3.13, 11.7, 27.11], [-1.31, 10.8, 27.08], [-1.31, 10.8, 24.91], [-3.13, 11.7, 24.98], [-3.12, 11.71, 22.84], [-1.3, 10.79, 22.77], [-1.35, 10.83, 20.63], [-3.12, 11.71, 20.71], [1.42, 7.17, 31.26], [-2.21, 13.51, 31.48], [-2.21, 13.51, 29.22], [1.42, 7.17, 29.24], [1.42, 7.18, 27.11], [-2.21, 13.51, 27.08], [-2.21, 13.51, 24.95], [1.42, 7.17, 24.97], [1.4, 7.18, 22.8], [-2.22, 13.51, 22.8], [3.21, 6.29, 20.46], [1.38, 7.18, 20.69], [0.52, 9.89, 31.26], [2.34, 8.99, 31.48], [2.34, 8.98, 29.22], [0.52, 9.89, 29.24], [0.52, 9.89, 27.11], [2.35, 8.99, 27.08], [2.34, 8.99, 24.92], [0.52, 9.89, 24.94], [0.5, 9.89, 22.75], [2.32, 8.99, 22.77], [2.37, 9.01, 20.64], [0.47, 9.9, 20.58], [-0.38, 12.61, 31.26], [-2.26, 4.46, 31.48], [-2.26, 4.46, 29.22], [-0.38, 12.61, 29.24], [-0.38, 12.61, 27.11], [-2.26, 4.46, 27.08], [-2.26, 4.46, 24.94], [-0.38, 12.6, 24.96], [-0.38, 12.61, 22.82], [-2.26, 4.45, 22.76], [-2.28, 4.51, 20.46], [-0.39, 12.66, 20.59], [-4.99, 8.08, 31.26], [-3.16, 7.18, 31.48], [-3.16, 7.17, 29.22], [-4.99, 8.08, 29.24], [-4.99, 8.08, 27.11], [-3.16, 7.18, 27.08], [-3.16, 7.17, 24.94], [-4.99, 8.08, 25.0], [-5.0, 8.08, 22.87], [-3.16, 7.17, 22.83], [-3.15, 7.18, 20.73], [-5.0, 8.07, 20.83], [-0.43, 3.55, 31.26], [-4.06, 9.89, 31.48], [-4.06, 9.89, 29.22], [-0.43, 3.55, 29.24], [-0.43, 3.56, 27.11], [-4.06, 9.89, 27.08], [-4.06, 9.89, 24.94], [-0.44, 3.55, 24.96], [-0.44, 3.55, 22.81], [-4.06, 9.89, 22.83], [-4.01, 9.87, 20.76], [-0.41, 3.53, 20.52], [-1.33, 6.27, 31.26], [0.49, 5.37, 31.48], [0.49, 5.36, 29.22], [-1.33, 6.27, 29.24], [-1.33, 6.27, 27.11], [0.49, 5.36, 27.08], [0.49, 5.36, 24.93], [-1.33, 6.27, 24.99], [-1.33, 6.27, 22.87], [0.5, 5.36, 22.79], [0.47, 5.32, 20.61], [-1.32, 6.27, 20.84]], "relaxed_positions_A": [[0.95, 3.38, 6.92], [3.36, 6.93, 7.1], [-2.22, 11.13, 7.19], [-3.33, 8.63, 7.34], [1.0, 5.62, 7.53], [-0.96, 9.25, 7.42], [-2.51, 7.12, 8.98], [0.91, 3.44, 9.16], [-4.75, 7.69, 9.33], [-2.15, 12.39, 9.38], [-2.3, 9.44, 9.71], [1.05, 5.73, 9.86], [-0.36, 3.79, 11.11], [2.14, 7.22, 11.27], [1.98, 4.22, 11.57], [0.8, 1.82, 11.61], [-0.18, 6.05, 11.96], [-2.37, 9.4, 12.13], [-3.6, 7.69, 13.23], [-0.34, 3.8, 13.41], [-1.3, 8.05, 13.77], [2.07, 5.64, 13.8], [-3.5, 9.87, 14.15], [-0.19, 6.05, 14.28], [-2.44, 11.39, 15.55], [-3.66, 7.66, 15.66], [0.77, 4.67, 15.93], [-1.26, 9.45, 16.09], [3.2, 6.42, 16.2], [-3.46, 9.96, 16.48], [-4.91, 7.92, 17.73], [-2.47, 11.49, 17.92], [-2.6, 8.58, 18.32], [0.86, 6.07, 18.07], [0.56, 2.97, 18.33], [3.19, 6.53, 18.33], [0.08, 10.62, 6.92], [-1.22, 6.93, 7.1], [-1.34, 3.89, 7.19], [1.25, 8.63, 7.34], [-3.58, 5.62, 7.53], [-0.09, 2.0, 7.42], [2.07, 7.12, 8.98], [0.03, 10.68, 9.16], [-0.17, 7.69, 9.33], [-1.28, 5.15, 9.38], [-1.42, 2.2, 9.71], [-3.53, 5.73, 9.86], [-1.24, 11.03, 11.11], [-2.44, 7.22, 11.27], [-2.6, 4.22, 11.57], [-0.08, 9.06, 11.61], [-1.06, 13.3, 11.96], [-1.49, 2.16, 12.13], [0.97, 7.69, 13.23], [-1.22, 11.04, 13.41], [-0.43, 0.8, 13.76], [-2.52, 5.65, 13.81], [1.05, 9.88, 14.13], [-1.02, 13.32, 14.26], [-1.56, 4.2, 15.51], [0.9, 7.67, 15.59], [-0.11, 11.9, 16.01], [-0.35, 2.22, 15.97], [-1.43, 6.5, 16.28], [1.11, 9.98, 16.41], [-0.42, 7.96, 17.81], [-1.51, 4.31, 17.83], [2.0, 8.44, 17.99], [-3.77, 5.97, 18.34], [0.03, 10.17, 18.47], [-1.4, 6.53, 18.55], [-2.25, 8.99, 31.37], [-0.43, 8.08, 31.6], [-0.43, 8.08, 29.33], [-2.25, 8.98, 29.35], [-2.25, 8.99, 27.23], [-0.43, 8.08, 27.2], [-0.42, 8.08, 25.05], [-2.25, 8.99, 25.07], [-2.23, 8.97, 22.93], [-0.42, 8.08, 22.9], [-0.42, 8.01, 20.24], [-2.24, 8.96, 20.67], [-3.15, 11.7, 31.37], [-1.33, 10.8, 31.6], [-1.33, 10.8, 29.33], [-3.16, 11.7, 29.35], [-3.15, 11.7, 27.23], [-1.33, 10.8, 27.2], [-1.32, 10.8, 25.0], [-3.15, 11.7, 25.07], [-3.15, 11.72, 22.92], [-1.33, 10.8, 22.84], [-1.36, 10.81, 20.71], [-3.13, 11.72, 20.79], [1.4, 7.17, 31.37], [-2.23, 13.51, 31.6], [-2.23, 13.51, 29.33], [1.4, 7.17, 29.35], [1.4, 7.18, 27.23], [-2.23, 13.51, 27.2], [-2.23, 13.52, 25.05], [1.4, 7.18, 25.08], [1.38, 7.18, 22.86], [-2.23, 13.52, 22.89], [3.19, 6.31, 20.48], [1.37, 7.19, 20.81], [0.5, 9.89, 31.37], [2.32, 8.99, 31.6], [2.32, 8.98, 29.33], [0.5, 9.89, 29.35], [0.5, 9.89, 27.23], [2.33, 8.99, 27.2], [2.32, 8.99, 25.02], [0.5, 9.89, 25.04], [0.49, 9.88, 22.86], [2.32, 8.99, 22.85], [2.33, 9.04, 20.6], [0.45, 9.89, 20.66], [-0.4, 12.61, 31.37], [-2.28, 4.46, 31.6], [-2.28, 4.46, 29.33], [-0.4, 12.61, 29.35], [-0.4, 12.61, 27.23], [-2.28, 4.46, 27.2], [-2.28, 4.46, 25.01], [-0.4, 12.61, 25.06], [-0.4, 12.61, 22.89], [-2.28, 4.46, 22.82], [-2.3, 4.51, 20.55], [-0.42, 12.65, 20.69], [-5.01, 8.08, 31.37], [-3.18, 7.18, 31.6], [-3.18, 7.17, 29.33], [-5.01, 8.08, 29.35], [-5.01, 8.08, 27.23], [-3.18, 7.18, 27.2], [-3.18, 7.17, 25.02], [-5.01, 8.08, 25.09], [-5.03, 8.08, 22.92], [-3.18, 7.18, 22.89], [-3.16, 7.18, 20.74], [-5.02, 8.07, 20.9], [-0.45, 3.55, 31.37], [-4.08, 9.89, 31.6], [-4.08, 9.89, 29.33], [-0.45, 3.55, 29.35], [-0.45, 3.56, 27.23], [-4.08, 9.89, 27.2], [-4.08, 9.89, 25.01], [-0.45, 3.56, 25.06], [-0.46, 3.56, 22.9], [-4.08, 9.89, 22.87], [-4.05, 9.86, 20.76], [-0.43, 3.54, 20.6], [-1.35, 6.27, 31.37], [0.47, 5.37, 31.6], [0.47, 5.36, 29.33], [-1.35, 6.27, 29.35], [-1.35, 6.27, 27.23], [0.48, 5.36, 27.2], [0.48, 5.36, 25.04], [-1.35, 6.27, 25.09], [-1.33, 6.27, 22.93], [0.48, 5.36, 22.88], [0.45, 5.33, 20.55], [-1.32, 6.28, 20.92]], "largest_force_eV_per_A": 0.02}, "run_times": ["structure search with the learned potential PET-MAD and D3 (168 atoms): 257 s on 16 vCPUs (AMD EPYC).", "r²SCAN+rVV10 relaxation of a slab in our DFT code, 3 runs (72 to 168 atoms): 61 to 787 s each on 16 vCPUs (AMD EPYC).", "r²SCAN+rVV10 single point of a slab in our DFT code, 3 runs (72 to 168 atoms): 33 to 484 s each on 16 vCPUs (AMD EPYC, Intel Xeon)."]}